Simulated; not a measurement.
{"material": "Cu2Cd", "structure_type": "space group P6_3/mmc", "space_group": "P6_3/mmc (194)", "method": "Plane-wave PAW DFT, on a perfect, fully ordered crystal. r²SCAN, PBEsol and RPBE each relaxed it at 0 K within its space group, and searched its primitive cell for a lower electronic or magnetic state. Each keeps its own lattice. The main method is r²SCAN, whose lattice and moments any further method takes, with no such search. Spin–orbit coupling is left out unless it's named. Each film or square line is a flawless single crystal at 295 K, with the bulk's bands, and with walls that are assumed to scatter every electron diffusely. Grain boundaries, liners, surface states and confinement are left out, so the narrowest widths only show that model's limit. It's solved in the relaxation-time approximation, in which each state takes the transport time of the nearest patch of the Fermi surface in the bulk's full Boltzmann solution for scattering by phonons. A mean is over 192 evenly spread orientations, as for long grains in series.", "lab_check": "This model passed its lab check on elemental metals' films. With diffuse faces the main method differed from 16 measured rises in resistivity of thin single-crystal films, of 6 elemental metals and nearly all from one laboratory, by 39% on average (12 too low), where our limit for passing is 50%, and gave about half of the one magnet's. It differed from 12 less certain values by a factor of 1.5 on average. An earlier study of this model missed a stricter limit on more films. Lines are unchecked. No compound has a firm check.", "conventional_cell_by_method": {"r²SCAN": {"a_A": 4.973, "c_A": 8.0022}, "PBEsol": {"a_A": 4.943, "c_A": 7.9506}, "RPBE": {"a_A": 5.115, "c_A": 8.2174}}, "primitive_cell_in_r²SCAN": {"vectors_A": [[4.973, 0.0, 0.0], [-2.4865, 4.3068, 0.0], [0.0, 0.0, 8.0022]], "fractional_sites": [["Cu", 0.0, 0.0, 0.0], ["Cu", 0.0, 0.0, 0.5], ["Cu", 0.1686, 0.3371, 0.25], ["Cu", 0.6629, 0.8314, 0.25], ["Cu", 0.1686, 0.8314, 0.25], ["Cu", 0.8314, 0.6629, 0.75], ["Cu", 0.3371, 0.1686, 0.75], ["Cu", 0.8314, 0.1686, 0.75], ["Cd", 0.3333, 0.6667, 0.5615], ["Cd", 0.6667, 0.3333, 0.0615], ["Cd", 0.6667, 0.3333, 0.4385], ["Cd", 0.3333, 0.6667, 0.9385]]}, "largest_difference_from_a_fuller_solution_on_the_Cartesian_axes_at_5_to_20_nm_percent": {"r²SCAN": 0.7, "PBEsol": 0.5, "RPBE": 0.9, "r²SCAN with spin–orbit coupling": 0.7}, "widths_nm": [2, 3, 4, 5, 7, 10, 15, 20, 30, 50], "mean_resistivity_uohm_cm": {"r²SCAN": {"bulk": 6.92, "film": [27.2, 21.2, 18.0, 16.0, 13.6, 11.7, 10.1, 9.31, 8.48, 7.82], "line": [53.8, 38.5, 30.8, 26.1, 20.7, 16.6, 13.3, 11.6, 10.0, 8.7]}, "PBEsol": {"bulk": 6.79, "film": [26.7, 20.8, 17.7, 15.7, 13.4, 11.5, 9.94, 9.13, 8.32, 7.67], "line": [52.7, 37.7, 30.2, 25.6, 20.3, 16.2, 13.0, 11.4, 9.8, 8.53]}, "RPBE": {"bulk": 7.28, "film": [27.8, 21.8, 18.6, 16.5, 14.1, 12.1, 10.5, 9.68, 8.84, 8.18], "line": [54.9, 39.4, 31.5, 26.7, 21.2, 17.0, 13.7, 12.0, 10.4, 9.06]}, "r²SCAN with spin–orbit coupling": {"bulk": 7.04, "film": [27.4, 21.4, 18.2, 16.2, 13.8, 11.9, 10.3, 9.44, 8.61, 7.94], "line": [54.1, 38.8, 31.0, 26.3, 20.9, 16.7, 13.4, 11.8, 10.1, 8.83]}}, "least_and_most_of_the_orientations_tried_in_r²SCAN_uohm_cm": {"film": {"5 nm": [11.7, 19.6], "10 nm": [9.15, 14.0], "20 nm": [7.74, 11.0]}, "line": {"5 nm": [18.5, 30.4], "10 nm": [12.7, 19.2], "20 nm": [9.63, 13.5]}}, "by_top_face_in_r²SCAN_uohm_cm": {"(0001), with the current along [11-20]": {"film": {"5 nm": 11.7, "10 nm": 9.15, "20 nm": 7.74}, "line": {"5 nm": 18.5, "10 nm": 12.7, "20 nm": 9.63}}, "(0001), with the current at right angles to [11-20]": {"film": {"5 nm": 11.7, "10 nm": 9.15, "20 nm": 7.74}, "line": {"5 nm": 24.9, "10 nm": 15.5, "20 nm": 10.7}}, "(10-10), with the current along [-12-10]": {"film": {"5 nm": 12.3, "10 nm": 9.65, "20 nm": 8.1}, "line": {"5 nm": 18.5, "10 nm": 12.7, "20 nm": 9.63}}, "(10-10), with the current at right angles to [-12-10]": {"film": {"5 nm": 17.5, "10 nm": 13.3, "20 nm": 10.8}, "line": {"5 nm": 30.4, "10 nm": 19.2, "20 nm": 13.5}}, "(11-20), with the current along [0001]": {"film": {"5 nm": 19.6, "10 nm": 14.0, "20 nm": 11.0}, "line": {"5 nm": 30.4, "10 nm": 19.2, "20 nm": 13.5}}, "(11-20), with the current at right angles to [0001]": {"film": {"5 nm": 17.5, "10 nm": 12.0, "20 nm": 9.06}, "line": {"5 nm": 24.9, "10 nm": 15.5, "20 nm": 10.7}}, "(10-11), with the current along [-12-10]": {"film": {"5 nm": 12.6, "10 nm": 9.79, "20 nm": 8.15}, "line": {"5 nm": 18.5, "10 nm": 12.8, "20 nm": 9.65}}, "(10-11), with the current at right angles to [-12-10]": {"film": {"5 nm": 17.8, "10 nm": 13.0, "20 nm": 10.4}, "line": {"5 nm": 29.3, "10 nm": 18.5, "20 nm": 13.0}}}, "mean_resistivity_of_a_10_nm_line": {"range_across_methods_as_percent_of_their_mean": 4.8, "over_copper's_in_the_same_functional": {"r²SCAN": 2.04, "PBEsol": 2.02, "RPBE": 1.96, "r²SCAN with spin–orbit coupling": 2.06}}, "mean_resistivity_of_a_5_nm_line": {"range_across_methods_as_percent_of_their_mean": 4.4, "over_copper's_in_the_same_functional": {"r²SCAN": 1.8, "PBEsol": 1.78, "RPBE": 1.73, "r²SCAN with spin–orbit coupling": 1.81}}, "run_times": ["r²SCAN relaxation of the crystal, with a search for lower electronic states, in the DFT code (12 atoms): 173 s on 32 vCPUs (AMD EPYC).", "PBEsol relaxation of the crystal, with a search for lower electronic states, in the DFT code (12 atoms): 99 s on 32 vCPUs (AMD EPYC 9755).", "RPBE relaxation of the crystal, with a search for lower electronic states, in the DFT code (12 atoms): 86 s on 32 vCPUs (Intel Xeon).", "r²SCAN phonons and phonon-limited resistivity, in the DFT code (12 atoms): 3,809 s on 32 vCPUs (Intel Xeon).", "PBEsol phonons and phonon-limited resistivity, in the DFT code (12 atoms): 3,031 s on 32 vCPUs (AMD EPYC 9755).", "RPBE phonons and phonon-limited resistivity, in the DFT code (12 atoms): 1,628 s on 32 vCPUs (AMD EPYC).", "r²SCAN with spin–orbit coupling phonons and phonon-limited resistivity, in the DFT code (12 atoms): 43,054 s on 32 vCPUs (Intel Xeon)."]}